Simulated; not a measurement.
{"material": "Zn0.67Mg0.33O with S on 8.33% of the anion sites, stress-free", "series": ["Zn0.67Mg0.33O with n S on anion sites, in a cell of 48 formula units, stress-free: the number n changes"], "method": "Plane-wave PAW DFT in our DFT code, with static nuclei, in a neutral periodic cell of 48 formula units, Zn32Mg16O44S4. Structures were searched with the learned potential PET-MAD, which also proposed the steps, and relaxed on r²SCAN+rVV10's forces at the k-point (¼, ¼, ¼). Values in r²SCAN, PBEsol and LDA are each relaxed again in that functional, on its own lattice, and HSE06's are single points on the r²SCAN+rVV10 structures. Energies, gaps and charges are taken on four k-points that include Γ, after a search for lower electronic states, which also tries spin in the main method, and in the others if the gap is narrow. A gap is between the last filled and the first empty level there, a defect's included. The smooth cutoff is centred at 570 eV, or 510 eV in HSE06. The cell's size and c/a are free, and it keeps its hexagonal or cubic shape. The cations are in one fixed quasi-random arrangement. Coordinations are Hoppe's effective ones, with their weighted bond lengths. PET-MAD tried each compensating vacancy or guest anion on each site in turn, separately in each stress-free phase. The layered structure is the wurtzite's own cell, relaxed with each column's mean buckling held at zero, so it needn't be a minimum. Rock salt and zinc blende have a quasi-random arrangement of their own. Two cells' levels are lined up by the mean electrostatic potential at their O atoms. There is no vibrational, surface or interface energy.", "known_errors": ["The checks against measurements give mean differences, for r²SCAN+rVV10 unless another method is named. Our marks were set beforehand. A value's is in brackets, and changes between compositions or stresses have to be within 50% of their size, with 80% going the right way.", "The lattice constant a, against AlScN and GaScN films: 0.8% off on 13 values (mark 1%); the changes are 31% off; 9 of 9 go the right way. This met our marks.", "The ratio c/a, against AlScN, AlBN, GaScN and ZnMgO films: 0.9% off on 20 values (mark 1.5%); the changes are 33% off; 12 of 12 go the right way. This met our marks.", "The HSE06 gap, against AlScN, AlBN, AlYN and ZnMgO films: 12% off on 13 values (mark 10%); the changes are 39% off; 7 of 8 go the right way. This missed our marks.", "The dopant's share past which rock salt is lower than wurtzite, against where it first appears in films: 33% off on 4 values (mark 25%). This missed our marks. It's 49% against 35 to 40% in AlScN, 37% against 58% in ZnMgO, and 19% against 30% in AlCrN.", "Other dopants weren't checked, nor the effects of vacancies or strain.", "VASP's r²SCAN+rVV10 differs by 1% on 7 energies (of 339 meV per formula unit on average).", "In undoped crystals, on 33 energies (of 350 meV per formula unit on average), the differences from the RPA are 3% for r²SCAN+rVV10, 5% for r²SCAN, 9% for PBEsol, 6% for LDA and 4% for HSE06.", "A doped cell's stress-free phases are searched twice, the second time harder. So a lower form may remain.", "Another quasi-random arrangement of the dopants changed 36 energies between phases by 5% on average, and 27 meV per formula unit at most."], "energy_over_the_wurtzite_phase_meV_per_formula_unit": {"layered hexagonal (held flat)": {"r²SCAN+rVV10": 95.3, "r²SCAN": 104.2, "PBEsol": 99.3, "LDA": 98.5, "HSE06": 116.0, "methods_agree_on_the_sign": "yes"}, "rock salt": {"r²SCAN+rVV10": 111.2, "r²SCAN": 157.1, "PBEsol": 149.4, "LDA": 133.8, "HSE06": 203.5, "methods_agree_on_the_sign": "yes"}, "zinc blende": {"r²SCAN+rVV10": 25.9, "r²SCAN": 26.4, "PBEsol": 22.8, "LDA": 21.8, "HSE06": 30.4, "methods_agree_on_the_sign": "yes"}}, "lowest_of_these": {"r²SCAN+rVV10": "wurtzite", "r²SCAN": "wurtzite", "PBEsol": "wurtzite", "LDA": "wurtzite", "HSE06": "wurtzite"}, "changes": {"from": "ZnO with Mg on 33.3% of the cation sites, stress-free", "the layered hexagonal (held flat) phase's energy over the wurtzite phase's, in meV per formula unit": {"r²SCAN+rVV10": 53.1, "r²SCAN": 50.5, "PBEsol": 44.0, "LDA": 48.6, "HSE06": 48.6, "methods_agree_on_the_sign": "yes"}, "the rock salt phase's energy over the wurtzite phase's, in meV per formula unit": {"r²SCAN+rVV10": 95.7, "r²SCAN": 92.1, "PBEsol": 76.5, "LDA": 83.0, "HSE06": 86.9, "methods_agree_on_the_sign": "yes"}, "the zinc blende phase's energy over the wurtzite phase's, in meV per formula unit": {"r²SCAN+rVV10": -2.5, "r²SCAN": -2.4, "PBEsol": -1.8, "LDA": -2.0, "HSE06": -3.2, "methods_agree_on_the_sign": "too close to tell"}, "the wurtzite phase's gap, in eV": {"r²SCAN+rVV10": -0.01, "r²SCAN": -0.01, "PBEsol": -0.02, "LDA": -0.04, "HSE06": -0.2, "methods_agree_on_the_sign": "too close to tell"}, "the wurtzite phase's last filled and first empty levels, in eV": {"HSE06": [0.31, 0.12]}}, "phases": {"wurtzite": {"search": "PET-MAD relaxed 251 starts, of which 251 kept this phase, and r²SCAN+rVV10 refined 18.", "r²SCAN+rVV10": {"a_A": 3.282, "c_A": 5.244, "c_over_a": 1.598, "mean_u": 0.3821, "least_and_most_buckling_of_a_column_A": [0.31, 0.67], "volume_per_cation_site_A3": 24.45, "by_element": {"Zn": {"coordination": 3.8, "bond_A": 1.99, "bader_charge_e": 1.24}, "Mg": {"coordination": 4.0, "bond_A": 1.972, "bader_charge_e": 1.74}, "S": {"coordination": 4.0, "bond_A": 2.27, "bader_charge_e": -1.02}, "O": {"coordination": 4.0, "bond_A": 1.976, "bader_charge_e": -1.44}}}, "r²SCAN": {"a_A": 3.291, "c_A": 5.26}, "PBEsol": {"a_A": 3.287, "c_A": 5.261}, "LDA": {"a_A": 3.247, "c_A": 5.2}, "gap_eV": {"r²SCAN+rVV10": 2.02, "r²SCAN": 2.06, "PBEsol": 1.46, "LDA": 1.55, "HSE06": 3.14}, "lowest_sites_found": [{"what": "S", "bonded_sites": ["Zn", "Zn", "Zn", "Zn"]}, {"what": "S", "bonded_sites": ["Zn", "Zn", "Zn", "Zn"]}, {"what": "S", "bonded_sites": ["Zn", "Zn", "Zn", "Zn"]}, {"what": "S", "bonded_sites": ["Zn", "Zn", "Zn", "Zn"]}]}, "layered hexagonal (held flat)": {"r²SCAN+rVV10": {"a_A": 3.474, "c_A": 4.49, "c_over_a": 1.292, "mean_u": 0.5, "least_and_most_buckling_of_a_column_A": [0.0, 0.0], "volume_per_cation_site_A3": 23.47, "by_element": {"Zn": {"coordination": 4.1, "bond_A": 2.039, "bader_charge_e": 1.26}, "Mg": {"coordination": 4.6, "bond_A": 2.034, "bader_charge_e": 1.74}, "S": {"coordination": 4.9, "bond_A": 2.278, "bader_charge_e": -1.04}, "O": {"coordination": 4.3, "bond_A": 2.027, "bader_charge_e": -1.45}}}, "r²SCAN": {"a_A": 3.481, "c_A": 4.512}, "PBEsol": {"a_A": 3.477, "c_A": 4.518}, "LDA": {"a_A": 3.439, "c_A": 4.45}, "gap_eV": {"r²SCAN+rVV10": 1.97, "r²SCAN": 2.01, "PBEsol": 1.4, "LDA": 1.5, "HSE06": 3.01}, "last_filled_and_first_empty_levels'_shifts_from_the_wurtzite_phase_eV": {"HSE06": [0.22, 0.09]}}, "rock salt": {"search": "PET-MAD relaxed 251 starts, of which 251 kept this phase, and r²SCAN+rVV10 refined 18.", "r²SCAN+rVV10": {"a_A": 4.321, "volume_per_cation_site_A3": 20.16, "by_element": {"Zn": {"coordination": 5.5, "bond_A": 2.144, "bader_charge_e": 1.28}, "Mg": {"coordination": 5.9, "bond_A": 2.12, "bader_charge_e": 1.75}, "O": {"coordination": 5.7, "bond_A": 2.124, "bader_charge_e": -1.47}, "S": {"coordination": 5.9, "bond_A": 2.339, "bader_charge_e": -1.05}}}, "r²SCAN": {"a_A": 4.334}, "PBEsol": {"a_A": 4.331}, "LDA": {"a_A": 4.279}, "gap_eV": {"r²SCAN+rVV10": 2.07, "r²SCAN": 2.07, "PBEsol": 1.38, "LDA": 1.54, "HSE06": 2.97}, "last_filled_and_first_empty_levels'_shifts_from_the_wurtzite_phase_eV": {"HSE06": [0.66, 0.49]}, "lowest_sites_found": [{"what": "S", "bonded_sites": ["Mg", "Zn", "Zn", "Zn", "Zn", "Zn"]}, {"what": "S", "bonded_sites": ["Zn", "Zn", "Zn", "Zn", "Zn", "Zn"]}, {"what": "S", "bonded_sites": ["Zn", "Zn", "Zn", "Zn", "Zn", "Zn"]}, {"what": "S", "bonded_sites": ["Zn", "Zn", "Zn", "Zn", "Zn", "Zn"]}]}, "zinc blende": {"search": "PET-MAD relaxed 251 starts, of which 251 kept this phase, and r²SCAN+rVV10 refined 18.", "r²SCAN+rVV10": {"a_A": 4.606, "volume_per_cation_site_A3": 24.44, "by_element": {"Zn": {"coordination": 3.8, "bond_A": 1.992, "bader_charge_e": 1.23}, "Mg": {"coordination": 4.0, "bond_A": 1.969, "bader_charge_e": 1.73}, "O": {"coordination": 4.0, "bond_A": 1.975, "bader_charge_e": -1.43}, "S": {"coordination": 4.0, "bond_A": 2.261, "bader_charge_e": -1.0}}}, "r²SCAN": {"a_A": 4.619}, "PBEsol": {"a_A": 4.617}, "LDA": {"a_A": 4.561}, "gap_eV": {"r²SCAN+rVV10": 1.81, "r²SCAN": 1.85, "PBEsol": 1.27, "LDA": 1.34, "HSE06": 2.82}, "last_filled_and_first_empty_levels'_shifts_from_the_wurtzite_phase_eV": {"HSE06": [0.19, -0.14]}, "lowest_sites_found": [{"what": "S", "bonded_sites": ["Zn", "Zn", "Zn", "Zn"]}, {"what": "S", "bonded_sites": ["Zn", "Zn", "Zn", "Zn"]}, {"what": "S", "bonded_sites": ["Zn", "Zn", "Zn", "Zn"]}, {"what": "S", "bonded_sites": ["Zn", "Zn", "Zn", "Zn"]}]}}, "r²SCAN+rVV10_structure_of_the_wurtzite_phase": {"cell_A": [[9.845, 0.0, 0.0], [0.0, 11.368, 0.0], [0.0, 0.0, 10.488]], "fractional_positions": {"Zn": "0.0001 0.0007 0.9671; 0.1715 0.2473 0.0042; 0.9989 0.1909 0.2514; 0.9987 0.0019 0.4644; 0.1690 0.2573 0.5008; 0.0030 0.1951 0.7518; 0.1913 0.4119 0.7649; 0.9997 0.6700 0.2432; 0.1879 0.9059 0.2547; 0.0035 0.5031 0.4736; 0.0015 0.6893 0.7609; 0.1883 0.9107 0.7528; 0.3351 0.1679 0.2537; 0.5001 0.4111 0.2540; 0.4829 0.2583 0.5113; 0.3405 0.5024 0.0067; 0.4986 0.7494 0.0037; 0.5023 0.9143 0.2535; 0.4979 0.7427 0.5036; 0.4943 0.9086 0.7561; 0.8316 0.2490 0.9951; 0.6670 0.1647 0.2262; 0.6653 0.9750 0.5116; 0.8507 0.2661 0.5101; 0.6642 0.1638 0.7467; 0.8106 0.4167 0.7656; 0.6589 0.5018 0.0060; 0.8092 0.9038 0.2524; 0.6680 0.4965 0.5002; 0.8342 0.7403 0.5017; 0.6631 0.6628 0.7526; 0.8141 0.9073 0.7539", "Mg": "0.1706 0.4210 0.2418; 0.0013 0.5021 0.9956; 0.1692 0.7509 0.0033; 0.1655 0.7513 0.5017; 0.3335 0.0004 0.0053; 0.4980 0.2511 0.9948; 0.3364 0.0000 0.4992; 0.3337 0.1613 0.7527; 0.4997 0.4164 0.7519; 0.3377 0.6649 0.2545; 0.3304 0.5014 0.5017; 0.3345 0.6624 0.7536; 0.6648 0.9978 0.9927; 0.8304 0.4209 0.2406; 0.8307 0.7488 0.0023; 0.6618 0.6629 0.2537", "S": "0.9985 0.0004 0.1881; 0.9989 0.0047 0.6848; 0.0018 0.5005 0.6913; 0.6687 0.1627 0.4420", "O": "0.1730 0.2554 0.1918; 0.0051 0.1779 0.4390; 0.1716 0.4188 0.4301; 0.1785 0.2538 0.6913; 0.0025 0.1749 0.9381; 0.1731 0.4168 0.9524; 0.0009 0.5011 0.1870; 0.1743 0.7437 0.1909; 0.0026 0.6717 0.4329; 0.1738 0.9147 0.4406; 0.1743 0.7490 0.6917; 0.0007 0.6725 0.9488; 0.1743 0.9143 0.9403; 0.3413 0.0014 0.1940; 0.4970 0.2502 0.1827; 0.3289 0.1667 0.4436; 0.4957 0.4196 0.4444; 0.3422 0.0001 0.6879; 0.4953 0.2509 0.7008; 0.3339 0.1634 0.9409; 0.4996 0.4167 0.9395; 0.3391 0.5016 0.1947; 0.5001 0.7484 0.1938; 0.3295 0.6654 0.4434; 0.4966 0.9071 0.4428; 0.3412 0.5004 0.6905; 0.4982 0.7456 0.6935; 0.3330 0.6663 0.9424; 0.4961 0.9147 0.9442; 0.6594 0.9960 0.1801; 0.8306 0.2574 0.1826; 0.8338 0.4224 0.4297; 0.6555 0.9952 0.6991; 0.8261 0.2567 0.6981; 0.6646 0.1653 0.9400; 0.8281 0.4200 0.9520; 0.6609 0.4999 0.1940; 0.8252 0.7411 0.1897; 0.6648 0.6629 0.4424; 0.8293 0.9043 0.4391; 0.6584 0.4997 0.6898; 0.8266 0.7462 0.6919; 0.6647 0.6664 0.9428; 0.8279 0.9118 0.9398"}}, "run_times": ["one phase's search with PET-MAD, and its r²SCAN+rVV10 relaxations in our DFT code, 6 runs (96 atoms): 511 to 2,161 s each on 8 vCPUs (AMD EPYC, AMD EPYC 9755, Intel Xeon).", "one route's r²SCAN+rVV10 relaxations and elastic bands in our DFT code, with starts and steps from PET-MAD (96 atoms): 560 s on 8 vCPUs (AMD EPYC 9755).", "r²SCAN+rVV10 single points in our DFT code, with a search for lower electronic states and Bader charges (96 atoms): 590 s on 8 vCPUs (AMD EPYC 9755).", "the phases, bands and saddle relaxed again in r²SCAN, in our DFT code, with steps from PET-MAD (96 atoms): 372 s on 8 vCPUs (AMD EPYC 9755).", "r²SCAN single points in our DFT code, with a search for lower electronic states (96 atoms): 196 s on 8 vCPUs (AMD EPYC 9755).", "the phases, bands and saddle relaxed again in PBEsol, in our DFT code, with steps from PET-MAD (96 atoms): 320 s on 8 vCPUs (AMD EPYC 9755).", "PBEsol single points in our DFT code, with a search for lower electronic states (96 atoms): 145 s on 8 vCPUs (AMD EPYC 9755).", "the phases, bands and saddle relaxed again in LDA, in our DFT code, with steps from PET-MAD (96 atoms): 532 s on 8 vCPUs (AMD EPYC 9755).", "LDA single points in our DFT code, with a search for lower electronic states (96 atoms): 120 s on 8 vCPUs (AMD EPYC 9755).", "HSE06 single points in our DFT code, with a search for lower electronic states (96 atoms): 46 s on one H100."]}